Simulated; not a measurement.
{"conductor": "Nb (bcc)", "boundary": "Σ13 (510)[001] symmetric tilt boundary", "disorientation_deg": 22.6, "series": ["The resistance of grain boundaries in Nb (bcc): symmetric tilt about [001]", "The resistance of the Σ13 (510)[001] symmetric tilt boundary in cubic conductors"], "method": "Landauer transmission at zero bias between two semi-infinite perfect crystals, from plane-wave PAW DFT in our DFT code, in r²SCAN, PBEsol and LAK (the meta-GGA of Lebeda, Aschebrock and Kümmel), all on one structure. The junction's potential comes from a slab of 84 atoms, with about 15 Å or more of each crystal, k-points that span 38 Å or more, a Gaussian smearing of 0.1 eV and no search for lower electronic states. Each crystal's potential comes from a bulk run of its own. The plane waves fade out smoothly around 330 eV in r²SCAN, 300 eV in PBEsol and 570 eV in LAK. The conductance per area, G, is averaged over the electrons' energies at 300 K, with the atoms at rest, and is summed over 640 inequivalent k-points in r²SCAN, which the program refined. With G₁ and G₂ the perfect crystals' ballistic conductances, the specific resistance is 1/G − (1/G₁ + 1/G₂)/2, a formula that takes the arriving electrons' directions to be randomised. 1 fΩ m² is 10⁻¹⁵ Ω m². In r²SCAN, PBEsol and LAK we left out the program's second self-consistent run, at 300 K and on refined k-points.", "structure_found_by": "The clean boundary is flat, ordered and at 0 K. 1,958 trials on interatomic potentials, ranked by the learned potential PET-MAD, proposed its forms. r²SCAN relaxed the best in a periodic bicrystal, whose boundaries are about 13 Å apart, and this is the lowest that ended soundly, or the simplest that ties with it. It was then set between two perfect crystals at r²SCAN's lattice, which were held at the offset of that bicrystal's grains, and r²SCAN relaxed the 25 Å between them again, in a slab with about 7 Å or more of each.", "tests": "On 15 ordered grain boundaries in 11 conductors, 25 Å of each crystal in the slab changed the resistance by at most 0.5%. Relaxing a region about 10 Å thicker around each of those boundaries changed its resistance by at most 2%. As a second code, SIESTA with TBtrans repeated 200 of our smaller ordered boundaries in PBEsol, on the same structures and by the same formula. Of those, 95 had a guest, and 183 were drawn at random. It gave no result on 2 more. Our DFT code's whole resistance differed from SIESTA's by a median 1.3%, and by at most 20%.", "lab_check": "This method missed its lab check. As a share of what measured polycrystals show for each boundary crossed, which is itself uncertain by up to twofold, the median resistance of clean coincidence boundaries was about 90% in Al, 20% in Cu and 20% in Ni. Against less certain measurements it was about 50% in Au and 80% in Mo. Aluminium's coherent twin resisted 9 times as much as in its one measurement, in each of two programs. Earlier studies by this method missed too, as real boundaries in bulk metals resisted more than the calculated ones.", "results": {"r²SCAN": {"specific_resistance_fOhm_m2": 0.443, "conductance_per_fOhm_m2": 1.041, "perfect_crystal's_ballistic_conductance_per_fOhm_m2": 1.93, "percent_of_channels_reflected": 46.1, "program's_estimate_of_the_k_sum's_error_in_the_conductance_percent": 0.6}, "PBEsol": {"specific_resistance_fOhm_m2": 0.434, "conductance_per_fOhm_m2": 1.056, "perfect_crystal's_ballistic_conductance_per_fOhm_m2": 1.95, "percent_of_channels_reflected": 45.8, "program's_estimate_of_the_k_sum's_error_in_the_conductance_percent": 0.7}, "LAK": {"specific_resistance_fOhm_m2": 0.455, "conductance_per_fOhm_m2": 1.021, "perfect_crystal's_ballistic_conductance_per_fOhm_m2": 1.91, "percent_of_channels_reflected": 46.5, "program's_estimate_of_the_k_sum's_error_in_the_conductance_percent": 0.6}}, "range_across_methods_as_percent_of_their_mean": 4.7, "resistivity_that_one_such_boundary_across_a_line_every_10_nm_would_add_uOhm_cm": {"r²SCAN": 4.43, "PBEsol": 4.34, "LAK": 4.55}, "copper_calculated_likewise": {"boundary": "Σ5 (210)[001] symmetric tilt boundary", "specific_resistance_fOhm_m2": {"r²SCAN": 0.142, "PBEsol": 0.14, "LAK": 0.146}, "this_boundary's_over_that": {"r²SCAN": 3.1, "PBEsol": 3.1, "LAK": 3.1}}, "the_boundary": {"about": "In r²SCAN, for the clean boundary in the periodic bicrystal. A bond joins atoms within 3.99 Å. An atom is disturbed if its neighbours lie, as a root mean square, over a tenth of the shortest bond from their places in either grain.", "lattice_constants_A": [3.303, 3.303, 3.303], "energy_J_m2": 1.105, "excess_volume_A3_per_A2": 0.14, "repeat's_area_A2": 27.8, "the_boundary's_plane_is": "no mirror or glide plane", "disturbed_atoms_per_nm2": 28.8, "net_bonds_missing_per_nm2": 7.2, "shortest_distances_A": {"bicrystal": {"Nb–Nb": 2.61}, "bulk": {"Nb–Nb": 2.86}}}, "its_electrons": {"method": "r²SCAN", "percent_reflected_at_0.15_eV_below_the_Fermi_level_at_it_and_0.15_eV_above": [49, 46, 45], "least_and_most_Bader_charge_e": {"between_the_crystals": {"Nb": [-0.12, 0.16]}, "in_the_lower_crystal": {"Nb": -0.01}}}, "structure": {"repeat_in_the_plane_A": [[3.3034, 0.0, 0.0], [1.6517, 8.4221, 0.0]], "lower_crystal": {"fills_the_heights_below_A": 0.719, "vectors_A": [[3.3034, 0.0, 0.0], [1.6517, 8.4221, 0.0], [0.0, -3.2393, 0.6479]], "atoms_A": [["Nb", 1.355, 1.62, 6.226]]}, "atoms_between_A": [["Nb", 3.008, 2.27, 1.04], ["Nb", 4.662, 7.459, 1.685], ["Nb", 1.354, 4.218, 2.327], ["Nb", 1.361, 0.99, 2.991], ["Nb", 3.005, 6.175, 3.622], ["Nb", 3.005, 2.94, 4.29], ["Nb", 4.663, 8.13, 4.925], ["Nb", 1.341, 4.885, 5.554], ["Nb", 1.359, 1.66, 6.252], ["Nb", 2.995, 6.825, 6.825], ["Nb", 2.998, 3.611, 7.537], ["Nb", 3.025, 0.373, 8.166], ["Nb", 1.328, 5.526, 8.776], ["Nb", 1.407, 2.323, 9.545], ["Nb", 3.021, 7.488, 9.995], ["Nb", 3.024, 4.145, 10.802], ["Nb", 3.157, 1.046, 11.434], ["Nb", 1.33, 6.01, 11.841], ["Nb", 3.303, 8.019, 13.1], ["Nb", 1.652, 2.857, 13.1], ["Nb", 1.974, 6.01, 14.359], ["Nb", 3.45, 1.046, 14.766], ["Nb", 3.583, 4.145, 15.397], ["Nb", 3.586, 7.488, 16.205], ["Nb", 1.896, 2.323, 16.654], ["Nb", 1.975, 5.526, 17.424], ["Nb", 0.279, 0.373, 18.034], ["Nb", 3.609, 3.611, 18.663], ["Nb", 3.611, 6.825, 19.374], ["Nb", 1.944, 1.66, 19.948], ["Nb", 1.962, 4.885, 20.645], ["Nb", 1.944, 8.13, 21.274], ["Nb", 3.602, 2.94, 21.91], ["Nb", 3.602, 6.175, 22.578], ["Nb", 1.943, 0.99, 23.208], ["Nb", 1.949, 4.218, 23.872], ["Nb", 1.945, 7.459, 24.515], ["Nb", 3.598, 2.27, 25.159]], "upper_crystal": {"fills_the_heights_above_A": 25.48, "vectors_A": [[-3.3034, 0.0, 0.0], [-1.6517, -8.4221, 0.0], [0.0, 3.2393, 0.6479]], "atoms_A": [["Nb", 3.6, 6.802, 19.326]]}}, "run_times": ["r²SCAN relaxation between two leads, in our DFT code (60 atoms): 133 s on 32 vCPUs (AMD EPYC 9755).", "r²SCAN transmission in our DFT code (84 atoms): 1,121 s on 32 vCPUs (AMD EPYC 9755).", "PBEsol transmission in our DFT code (84 atoms): 549 s on 32 vCPUs (Intel Xeon).", "LAK transmission in our DFT code (84 atoms): 2,975 s on 32 vCPUs (Intel Xeon)."]}